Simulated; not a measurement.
{"formula": "Sr4Pd2Ag3", "space_group": "C2/m", "property": "plasma frequency and Fermi velocity", "method": {"name": "r²SCAN", "program": "The DFT code and BoltzTraP2 26.3.1", "known_error": "In our tests on 28 metals, its plasma frequencies missed the measured ones by 13% in the median and were mostly too high, most of all in the magnets Fe and FeSn, at 1.7 and 2.6 times the measured."}, "notes": ["BoltzTraP2 interpolated the bands from 1938 irreducible k-points. The sums over the Fermi surface are at 300 K, without spin–orbit coupling. The plasma frequency is Drude's, unscreened. All electrons are taken to have one mean free path λ, which isn't calculated. Correlations that make electrons heavier are left out."], "structure": {"cell": {"a": 16.663, "b": 4.35, "c": 7.521, "beta": 110.3}, "sites": [["Sr", "4i", 0.2348, 0, 0.1945], ["Sr", "4i", 0.4361, 0, 0.6525], ["Pd", "4i", 0.3942, 0, 0.0318], ["Ag", "2a", 0, 0, 0], ["Ag", "4i", 0.0968, 0, 0.7277]], "relaxed_in": "r²SCAN", "starting_structure": "a calculated one from the Alexandria database"}, "values": {"plasma_frequency_eV": 3.05, "rms_fermi_velocity_1e5_m_per_s": 4.48, "resistivity_times_mean_free_path_1e-16_ohm_m2": 25.5, "lowest_plasma_frequency_eV": 2.03, "highest_plasma_frequency_eV": 3.62, "resistivity_times_mean_free_path_along_best_axis_1e-16_ohm_m2": 18.8, "resistivity_times_mean_free_path_along_worst_axis_1e-16_ohm_m2": 50.7}, "ground_state": {"method": "r²SCAN", "program": "dft", "energy_above_hull_meV_per_atom": 93, "magnetic_order": "none"}, "notes_on_the_results": {"notes": ["The plasma frequency is 3.62 eV along b, 3.25 at 8° from c and 2.03 at 8° from the normal to the bc plane, with a root mean square of 3.05. On their own k-mesh, these sums have 0.50 states per eV and atom at the Fermi level.", "The resistivity times λ is 18.8 × 10⁻¹⁶ Ω m² along b, 22.3 at 10° from c and 50.7 at 10° from the normal to the bc plane, with a harmonic mean of 25.5."]}, "run_times": {"this_property": ["r²SCAN single point with band energies, 8 runs (9 atoms, 200 k-points): from 13 s (bands at 320 k-points) to 31 s (bands at 648 k-points) on 16 vCPUs, summing to 3.0 min.", "BoltzTraP2, band interpolation and Boltzmann transport, 4 runs (9 atoms): from 3 s (6 bands, 257 irreducible k-points) to 23 s (6 bands, 1,938 irreducible k-points) on 4 vCPUs (Intel Xeon), summing to 35 s.", "Together these used 50 vCPU-minutes."]}}